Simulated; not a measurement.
{"series": "HfCp2* (Cp is cyclopentadienyl, C5H5), on the clean faces of conductors", "what_changes": "the face", "about": "These values are gathered from the members' own records, and the series may have further members that aren't given here. A pair of members is compared in the methods that have both. The methods disagree on it if two put it in opposite orders, each by more than any stated margin, and it's otherwise too close to tell if one is within that margin. Signs are counted likewise. A percentage is null where the mean size is within the margin. Agreement between methods doesn't show that they're right.", "quantities": [{"quantity": "the energy of Hf(solid) + 10 CH4(g) → HfCp2* + 15 H2(g), in eV", "methods_and_checks": ["Plane-wave PAW DFT. rev-vdW-DF2 made the structures and vibrations, from starts that learned potentials proposed, and r²SCAN+rVV10, optB88-vdW and RPBE are single points on those structures. optB88-vdW is close kin to rev-vdW-DF2, so their agreement shows little, and RPBE has no dispersion, so it binds large fragments too weakly. A star marks what is adsorbed. Each fragment is alone in its cell on a clean face, where a film that grows is crowded and rough. Energies are electronic, with no zero-point energy unless they say so. Against 9 binding energies of H, O and small molecules on Ru, Rh and Ir, derived from measurements, the mean absolute error was 0.33 eV (29% of the mean size) in rev-vdW-DF2, 0.49 (43%) in r²SCAN+rVV10, 0.33 (29%) in optB88-vdW and 0.29 (25%) in RPBE. In rev-vdW-DF2, all of them were too strong. RPBE's error is mostly that of NH₃ and two alkanes, which it binds too weakly or not at all. In rev-vdW-DF2, 7 differences between them of over 0.2 eV (0.61 on average) were 25% off, and 100% had the right sign. So rev-vdW-DF2 missed our pass mark (0.2 eV and 25%, with differences under 50% off and 85% right in sign). Trends between faces are barely tested. No measured case had a halogen, a precursor or a large ligand, or was on Mo or a compound. In all 26 whole reactions that were checked against tabulated enthalpies (of metal halides, carbonyls and RuO₄), all four methods put the way from the gaseous precursor to the film too far uphill, by a mean 1.6 to 1.9 eV a molecule (47% to 57% of the mean size). Their spread doesn't show this error, and how it's shared among the steps is unknown."], "members": [{"member": "HfN(100)", "rev-vdW-DF2": 8.98, "r²SCAN+rVV10": 9.94, "optB88-vdW": 8.76, "RPBE": 12.05}, {"member": "HfSi(210)", "rev-vdW-DF2": 9.06, "r²SCAN+rVV10": 10.31, "optB88-vdW": 9.03, "RPBE": 12.03}], "agreement": {"margin": 0.05, "all methods but RPBE": {"on_each_member's_sign": {"agree": 2, "disagree": 0}, "on_each_pair's_order": {"agree": 1, "disagree": 0}}, "all methods": {"on_each_member's_sign": {"agree": 2, "disagree": 0}, "on_each_pair's_order": {"agree": 0, "disagree": 0, "too_close_to_tell": 1}}, "r²SCAN+rVV10 against rev-vdW-DF2": {"on_each_member's_sign": {"agree": 2, "disagree": 0}, "on_each_pair's_order": {"agree": 1, "disagree": 0}, "mean_difference": 1.1, "mean_absolute_difference_as_percent_of_the_mean_size": 12.3, "mean_absolute_difference_in_changes_between_members_as_percent_of_their_mean_size": 362.5}, "optB88-vdW against rev-vdW-DF2": {"on_each_member's_sign": {"agree": 2, "disagree": 0}, "on_each_pair's_order": {"agree": 1, "disagree": 0}, "mean_difference": -0.125, "mean_absolute_difference_as_percent_of_the_mean_size": 1.4, "mean_absolute_difference_in_changes_between_members_as_percent_of_their_mean_size": 237.5}, "RPBE against rev-vdW-DF2": {"on_each_member's_sign": {"agree": 2, "disagree": 0}, "on_each_pair's_order": {"agree": 0, "disagree": 0, "too_close_to_tell": 1}, "mean_difference": 3.02, "mean_absolute_difference_as_percent_of_the_mean_size": 33.5, "mean_absolute_difference_in_changes_between_members_as_percent_of_their_mean_size": 125.0}}}]}